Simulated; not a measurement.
{"formula": "MgMnSnO4", "space_group": "Imma", "property": "band gap", "method": {"name": "HSE06, without phonons or spin–orbit coupling, but for the values that name the coupling", "program": "dft", "known_error": "In our tests on eight chalcogenides of divalent manganese, HSE06 missed the measured gap by 0.3 eV on average, and was about 1 eV too narrow in the one oxide."}, "notes": ["Whether the gap is direct is judged in the zone of the magnetic cell, which is twice as large as the crystal's primitive cell and folds its bands.", "That is with the moments along c, and is only an estimate, since a magnet's band edges may be other states in the two methods.", "The remaining notes are on the crystal's structure and ground state.", "r²SCAN+U can choose the wrong magnetic order, or give one to a crystal that really has none."], "values": {"band_gap_eV": 1.65, "gap_type": "direct", "least_direct_gap_eV": 1.65, "band_gap_with_spin_orbit_eV": 1.65, "sizes_of_the_largest_moments_within_atomic_spheres_μB": {"Mn": 4.24}}, "structure": {"cell": {"a": 6.102, "b": 6.289, "c": 8.867}, "sites": [["Mg", "4e", 0, 0.25, 0.6399], ["Mn", "4c", 0.25, 0.25, 0.25], ["Sn", "4a", 0, 0, 0], ["O", "8h", 0, 0.0076, 0.2293], ["O", "8i", 0.2318, 0.25, 0.9987]], "relaxed_in": "r²SCAN+U (U = 1.7 eV on Mn)", "starting_structure": "a calculated one from the Alexandria database"}, "ground_state": {"method": "r²SCAN+U", "program": "dft", "energy_above_hull_meV_per_atom": 56, "band_gap_eV": 0.74, "band_gap_with_spin_orbit_eV": 0.74, "magnetic_order": "antiferromagnetic"}, "notes_on_the_results": {"notes": ["Spin–orbit coupling doesn't change the gap in r²SCAN+U on this structure, and so is taken not to change HSE06's.", "The remaining notes are on the crystal's structure and ground state.", "The crystal lies 56 meV per atom above another structure of this formula, one built by analogy with a form of MgZnSnO₄, in space group Imma too but with its atoms arranged differently."]}, "run_times": {"this_property": ["HSE06 single point with band energies (28 atoms, 24 k-points, bands at 2 k-points, spin-polarised): 76 s on 16 vCPUs (AMD EPYC)."]}}